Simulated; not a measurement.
{"material": "amorphous Si₆Se₉₄", "family": "infrared chalcogenide glasses", "design": {"base": "Se", "second": "Si", "second_percent": 6, "third": null, "third_percent": 0, "fourth": null, "fourth_percent": 0}, "nominal_atomic_percent": {"Se": 94.0, "Si": 6.0}, "method": "A learned potential (a NEP) cooled 6 melts of about 100 atoms (starting temperature 1200 K) at 0.7 K/ps, under 0.3 GPa, and another, PET-MAD, annealed them. r²SCAN+rVV10 then relaxed each glass's atoms and volume at 0 K. The melts were cooled under a load, which was chosen to bring six trial glasses near their measured densities. So fast a quench leaves more disorder than a real glass has, and the composition may really crystallise or unmix. The cells were relaxed in r²SCAN+rVV10 at one k-point, without spin, first by VASP and then more tightly by our DFT code, which moved a cell's atoms by up to 2.34 Å. The density, the neighbours, the spectrum and HSE06's levels are our DFT code's, of the cells as it left them. The moduli, the formation energy and any dielectric constant are VASP's, of the cells as VASP had left them. A cell counts as relaxed if no force is over 0.15 eV/Å. A learned potential proposes how the ions follow a strain or a field, and directions in which it slides are pinned. That can leave one cell's modulus a fifth too high. The moduli are Voigt's averages, an upper bound. Neighbours are counted within 0.4 Å of the sum of their covalent radii but not across four-membered rings, and their means are over the atoms. The mean bond length averages each kind of bond's median. The formation energy is from the elements' crystals and molecules, whose runs had their own cutoff and k-meshes, with no correction. The electrons' responses are plain r²SCAN's. The spectrum is our DFT code's, of independent electrons on a 2×2×2 mesh, with the empty bands raised by HSE06's shift. Tauc's line is fitted where α is 100,000 to 400,000 per cm. The index is at 1550 nm, from that spectrum alone. The index leaves out the defects' absorption, below the Tauc gap or under 0.25 eV in r²SCAN. From that cut up to the foot of the range of Tauc's fit, or to 0.2 eV above the cut if that is higher, ε₂ is capped by a curve of Tauc's form, (1 − cut/E)², which is scaled to meet the spectrum there, so that ε₂ falls to zero with no step. That shape is a choice. The index's standard error holds the cut and the cap still. A nearly gapless cell's index can be a fifth from the others'. In plain r²SCAN the mean gap of the cells is 0.99 eV at Γ, but 0.90 eV on the spectrum's mesh, so a gap at Γ can overstate a cell's band gap.", "check_against_measurements": {"summary": "Against measurements on chalcogenide films and glasses, this method's mean error, and its root-mean-square error in a change, were: density 3% low and 4% (32 cases, and 1 with no value); Young's modulus 14% low and 20% (32 cases); index 7% high and 11% (18 cases); dielectric constant κ 4% high and 24% (8 cases, and 2 with no value); Tauc gap 22% low and 29% (27 cases). Over amorphous materials of all sorts, they were 1% high and 2% for 50 bond lengths, and 1% high and 13% for 53 coordination numbers. Between like materials the Tauc gap did no better than predicting no change. There were too few cases to judge dielectric constant κ. No formation energy or thermal conductivity was compared. The check didn't have the cap on the spectrum, or our DFT code's relaxation, spectra and levels, so the errors with those are untested.", "properties": {"density": {"bar": "met", "least_change_taken_as_resolved": "10%"}, "Young's modulus": {"bar": "missed, with an error in a change of 20%, against a bar of 13% and 44% for predicting no change", "least_change_taken_as_resolved": "22%"}, "refractive index": {"bar": "missed, with an error in a change of 11%, against a bar of 3.5% and 22% for predicting no change", "least_change_taken_as_resolved": "13%"}, "mean bond length": {"bar": "missed, with an error in a change of 2.7% among films, against a bar of 2% and 22% for predicting no change", "least_change_taken_as_resolved": "4%"}, "mean coordination number": {"bar": "missed, with an error in a change of 13% (15% among films), against a bar of 10% and 69% for predicting no change", "least_change_taken_as_resolved": "17%"}}, "failed": {"Tauc gap, between like materials": "an error in a change of 29%, against a bar of 9% and 24% for predicting no change"}}, "density_g_per_cm3": {"mean": 4.081, "standard_error": 0.021, "cells": 6}, "youngs_modulus_gpa": null, "refractive_index": {"mean": 2.558, "standard_error": 0.014, "cells": 6}, "static_dielectric_constant": {"mean": 7.947, "standard_error": 0.306, "cells": 3}, "tauc_gap_ev": {"mean": 1.531, "standard_error": 0.062, "cells": 6}, "mean_coordination": {"mean": 2.117, "standard_error": 0.003, "cells": 6}, "mean_bond_length_angstrom": {"mean": 2.342, "standard_error": 0.002, "cells": 6}, "formation_energy_ev_per_atom": {"mean": 0.006, "standard_error": 0.004, "cells": 6}, "reuss_lower_bound_on_youngs_modulus_gpa": null, "neighbours": {"Se": {"Se": {"number": 1.741, "median_distance_angstrom": 2.358}, "Si": {"number": 0.255, "median_distance_angstrom": 2.291}}, "Si": {"Se": {"number": 4.0, "median_distance_angstrom": 2.291}}}, "spectrum": {"note": "Near and below the gap it includes the defect states that so fast a quench leaves. There one cell's transition can dominate, and so coarse a mesh can exaggerate it.", "photon_energy_ev": [0.5, 1.0, 1.5, 2.0, 2.5, 3.0, 3.5, 4.0, 4.5], "epsilon_2": [0.0, 0.543, 0.183, 1.251, 3.808, 5.847, 6.978, 7.31, 6.839]}, "each_cells_hse06_gap_between_levels_at_gamma_ev": [1.949, 1.469, 2.033, 0.528, 0.885, 1.932], "hse06_shift_of_the_spectrum_ev": 0.567, "each_cells_refractive_index": [2.554, 2.607, 2.548, 2.572, 2.568, 2.499], "notes_on_the_results": {"why_null": "Values of youngs_modulus_gpa and reuss_lower_bound_on_youngs_modulus_gpa that aren't known to be sound are left out.", "remarks": ["Cell 4 gave no response to a field. As VASP had left it, its ε∞ was very uneven or far too large, as a level in the gap can make it, and is left out.", "HSE06's highest filled and lowest empty levels at Γ may be a defect's.", "HSE06's shift is how much further apart it puts the six levels on each side of the gap, on average, than r²SCAN does.", "Tauc's line is fitted to the cells' mean r²SCAN spectrum of independent electrons, raised by HSE06's shift, where α is 100,000 to 400,000 cm⁻¹.", "The cells that have a spectrum have a mean density of 4.081 g/cm³.", "The index depends on the place and the shape of its cut. With a linear ramp from 0.2 eV below the cut to 0.2 eV above it, in place of the cap, it would be 2.562."]}, "run_times": ["melt and quench on a learned NEP in LAMMPS, and an anneal on PET-MAD-S 1.6, 6 runs (100 atoms): 1,078 to 1,423 s each on 4 vCPUs (AMD EPYC).", "r²SCAN+rVV10 relaxation in our DFT code, 6 runs (100 atoms): 56 to 1,001 s each on 8 vCPUs (AMD EPYC, Intel Xeon).", "r²SCAN optical spectrum and HSE06 levels in our DFT code, 6 runs (100 atoms): 119 to 280 s each on 16 vCPUs (AMD EPYC, Intel Xeon)."]}